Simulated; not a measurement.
{"formula": "Li2ScO2F", "space_group": "Pmmn", "property": "electric field gradients and quadrupole couplings", "method": {"name": "r²SCAN", "program": "dft", "known_error": "In our tests on 74 crystals, 83 quadrupole couplings of various elements lay typically 10% from the measured ones, and within 25% four times in five, though small ones can be far off."}, "notes": ["The gradients are for atoms at rest. Vzz is the tensor's principal value of largest size. A coupling is the size of eQVzz/h, for the isotope's tabulated quadrupole moment Q (Stone, IAEA, INDC(NDS)-0833, 2021). A site's number counts its element's sites in the structure's order.", "The remaining notes are on the crystal's structure and ground state.", "The gap in r²SCAN is typically 20 to 30% too narrow, by our tests."], "values": {"sites": {"Li1": {"Vzz_1e21_V_per_m2": -0.078, "asymmetry": 0.47, "isotope": "7Li", "quadrupole_coupling_size_MHz": 0.076, "highest_NQR_line_MHz": 0.039}, "Li2": {"Vzz_1e21_V_per_m2": -0.193, "asymmetry": 0.28, "isotope": "7Li", "quadrupole_coupling_size_MHz": 0.187, "highest_NQR_line_MHz": 0.095}, "Sc": {"Vzz_1e21_V_per_m2": -0.82, "asymmetry": 0.63, "Vzz_axis": "along a", "isotope": "45Sc", "quadrupole_coupling_size_MHz": 4.39, "highest_NQR_line_MHz": 0.901}, "O1": {"Vzz_1e21_V_per_m2": 0.57, "asymmetry": 0.57, "isotope": "17O", "quadrupole_coupling_size_MHz": 0.352, "highest_NQR_line_MHz": 0.1}, "O2": {"Vzz_1e21_V_per_m2": 0.87, "asymmetry": 0.01, "isotope": "17O", "quadrupole_coupling_size_MHz": 0.542, "highest_NQR_line_MHz": 0.162}, "F": {"Vzz_1e21_V_per_m2": 1.03, "asymmetry": 0.23}}}, "structure": {"origin_choice": 2, "cell": {"a": 3.065, "b": 4.119, "c": 9.089}, "sites": [["Li", "2a", 0.25, 0.25, 0.0814], ["Li", "2a", 0.25, 0.25, 0.7831], ["Sc", "2a", 0.25, 0.25, 0.3951], ["O", "2b", 0.25, 0.75, 0.433], ["O", "2b", 0.25, 0.75, 0.7532], ["F", "2b", 0.25, 0.75, 0.0778]], "relaxed_in": "r²SCAN", "starting_structure": "a calculated one, made by putting other elements into a structure from the Materials Project or the Crystallography Open Database and relaxing it with the learned potential PET-OMat"}, "ground_state": {"method": "r²SCAN", "program": "dft", "energy_above_hull_meV_per_atom": 35, "magnetic_order": "none"}, "run_times": {"this_property": ["r²SCAN single point with electric field gradients (12 atoms, 324 k-points): 14 s on 4 vCPUs (Intel Xeon)."]}}